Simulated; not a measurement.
{"formula": "NaLi2PuCl8", "space_group": "P-1", "property": "band gap", "method": {"name": "HSE06, without phonons or spin–orbit coupling", "program": "dft", "known_error": "We have no test on such magnets, and in our tests on four magnetic dioxides of actinides HSE06 missed the measured gap by 0.3 eV on average."}, "notes": ["The least direct gap is taken within one spin.", "Spin–orbit coupling, which is left out, splits a partly filled f shell, and may change this gap markedly.", "Coordinates of k are in the reciprocal axes of the conventional cell.", "The remaining notes are on the crystal's structure and ground state.", "A partly filled 5f shell has several states in r²SCAN, and a calculation can end in one that is up to 0.1 eV per atom above the lowest, with another gap and another ranking of the magnetic orders.", "r²SCAN puts the filled 5f levels of plutonium too high and the empty ones too low, so the real gap may be much wider than r²SCAN's, as it was by 1.5 to 2 eV in our tests of three dioxides.", "r²SCAN+rVV10 can choose the wrong magnetic order, or give one to a crystal that really has none."], "caution": "The crystal's structure or ground state is in some doubt; see the notes after the results.", "structure": {"cell": {"a": 6.276, "b": 6.365, "c": 8.095, "alpha": 73.27, "beta": 90.9, "gamma": 78.65}, "sites": [["Na", "1a", 0, 0, 0], ["Li", "2i", 0.4583, 0.3536, 0.1634], ["Pu", "1b", 0, 0, 0.5], ["Cl", "2i", 0.1351, 0.2239, 0.669], ["Cl", "2i", 0.0978, 0.2581, 0.2179], ["Cl", "2i", 0.3714, 0.749, 0.5416], ["Cl", "2i", 0.3952, 0.737, 0.0699]], "relaxed_in": "r²SCAN+rVV10", "starting_structure": "a calculated one from the Alexandria database"}, "values": {"band_gap_eV": 1.23, "gap_type": "indirect", "valence_top_at": "zone-boundary point k = (0, 0, 0.5)", "conduction_bottom_at": "zone-boundary point k = (0, 0.5, 0.5)", "least_direct_gap_eV": 1.29, "least_direct_gap_at": "zone-boundary point k = (0, 0, 0.5)", "band_gap_with_spin_orbit_eV": null}, "ground_state": {"method": "r²SCAN+rVV10", "program": "dft", "energy_above_hull_meV_per_atom": 93, "band_gap_eV": 0.44, "band_gap_with_spin_orbit_eV": 0.51, "magnetic_order": "ferromagnetic", "kind_of_order_is_decided_in_this_method": false}, "notes_on_the_results": {"notes": ["Both edges belong to the majority spin.", "HSE06 with spin–orbit coupling isn't set up here for magnets. The change that the coupling makes in r²SCAN+rVV10 would leave a gap of 1.30 eV, but what it does to this partly filled shell there needn't hold in HSE06.", "The remaining notes are on the crystal's structure and ground state.", "The crystal's relaxation moved far from the starting structure.", "The ground state's moments on plutonium are the spins alone, without the orbital moments that spin–orbit coupling brings. The real moments on plutonium, and their order, may be quite different, or they may vanish.", "The magnetic order is undecided, since the lowest states are too close to rank with confidence."]}, "run_times": {"this_property": ["HSE06 single point with band energies (12 atoms, 24 k-points, bands at 6 k-points, spin-polarised): 19 min on 16 vCPUs (Intel Xeon).", "PBEsol+U single point, 2 runs (12 atoms, 12 k-points, spin-polarised): 25 to 28 s each on 4 vCPUs (Intel Xeon).", "PBEsol+U search for the lowest filling of the orbitals (12 atoms, 12 k-points, spin-polarised, light settings): 2.8 min on 4 vCPUs (Intel Xeon).", "HSE06 single point (12 atoms, 24 k-points, spin-polarised): 20 min on 16 vCPUs (Intel Xeon).", "Together these used 11 vCPU-hours."]}}